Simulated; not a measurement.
{"formula": "C15H14O3", "space_group": "Pc", "property": "relaxed structure and formation energy", "method": {"name": "r²SCAN+rVV10", "program": "dft", "known_error": "On molecular and organic crystals with hydrogen in our tests, none with a Hubbard U, it put 14 formation energies 0.1 eV per atom below their measured enthalpies, and made volumes 5% too small, on average. Its competing phases and elements may have used any of our builds. Put on one zero, their energies agreed within 0.13 meV per atom in nine of ten, but about one magnetic run in fifty ended in another state."}, "notes": ["The hull is built from a list of measured and predicted phases of these elements, in the same method. Most of those were relaxed by a learned potential and then loosely by DFT, which in a few left the potential's cell as it was.", "The formation energy leaves out zero-point energy, which matters with so much hydrogen.", "The cohesive energy is relative to free atoms, and not to free molecules.", "An organic compound can lie far above the hull and still keep, since its bonds change only over high barriers.", "The groups are judged by their atoms' distances, and leave out bonds to metals.", "A label such as C1 counts that element's sites, in the structure's order.", "The formation energy is relative to graphite, H₂ molecules and O₂ molecules.", "Our list of phases has no other structure of this formula, so none was compared.", "In a crystal of molecules, the gap in r²SCAN+rVV10 was typically 35 to 45% narrower than by G₀W₀ in our tests."], "values": {"formation_energy_eV_per_atom": -0.143, "energy_above_hull_meV_per_atom": 237, "cohesive_energy_eV_per_atom": 5.05, "band_gap_eV": 2.42, "gap_is_direct": false, "least_direct_gap_eV": 2.43, "density_g_per_cm3": 1.44, "volume_Å3_per_atom": 8.75, "magnetic_order": "none", "covalent_groups_of_non_metals_per_formula_unit": {"C15H14O3": 1}, "dimensions_of_bonding": 0, "is_polar": true, "nearest_neighbours_Å": {"C–H": 1.08, "C–O": 1.24, "C–C": 1.37}, "neighbours": {"C1, C2, C5, C6, C7, C8, C14 and C15": "1 H at 1.08 to 1.09 Å and 2 C at 1.37 to 1.44 Å (C–C–C 119 to 133°)", "C3 and C4": "3 C at 1.38 to 1.48 Å", "C9, C10 and C13": "1 O at 1.24 to 1.35 Å and 2 C at 1.38 to 1.47 Å", "C11 and C12": "3 H at 1.08 to 1.10 Å and 1 O at 1.43 Å", "H1, H2, H3, H4, H5, H6, H7, H8, H9, H10, H11, H12, H13 and H14": "1 C at 1.08 to 1.10 Å", "O1": "1 C at 1.24 Å", "O2 and O3": "2 C at 1.33 to 1.43 Å (118 to 120° apart)"}, "lowest_mixture_of_other_formulas": [{"formula": "C", "share_of_atoms": 0.406}, {"formula": "CH4", "space_group": "I-43m", "share_of_atoms": 0.312, "formation_energy_eV_per_atom": -0.258, "structure_is_from": "the Materials Project"}, {"formula": "H2O", "space_group": "R-3", "share_of_atoms": 0.281, "formation_energy_eV_per_atom": -1.067, "structure_is_from": "the Materials Project"}], "energy_above_that_mixture_meV_per_atom": 237}, "structure": {"cell": {"a": 13.013, "b": 6.676, "c": 6.493, "beta": 96.75}, "sites": [["C", "2a", 0, 0.168, 0], ["C", "2a", 0.0524, 0.3105, 0.6905], ["C", "2a", 0.08, 0.2371, 0.8914], ["C", "2a", 0.1891, 0.2373, 0.9855], ["C", "2a", 0.2095, 0.287, 0.1984], ["C", "2a", 0.2658, 0.1975, 0.8607], ["C", "2a", 0.3009, 0.3096, 0.3231], ["C", "2a", 0.3739, 0.2036, 0.9019], ["C", "2a", 0.4076, 0.2856, 0.2902], ["C", "2a", 0.4376, 0.2424, 0.0829], ["C", "2a", 0.5875, 0.2056, 0.9055], ["C", "2a", 0.7399, 0.3145, 0.4332], ["C", "2a", 0.8726, 0.2416, 0.7085], ["C", "2a", 0.8984, 0.1678, 0.9096], ["C", "2a", 0.9505, 0.3158, 0.5989], ["H", "2a", 0.0175, 0.1077, 0.1553], ["H", "2a", 0.1121, 0.3692, 0.6041], ["H", "2a", 0.141, 0.3166, 0.2743], ["H", "2a", 0.2384, 0.1541, 0.7026], ["H", "2a", 0.295, 0.3557, 0.4817], ["H", "2a", 0.4134, 0.1743, 0.7668], ["H", "2a", 0.5637, 0.3193, 0.789], ["H", "2a", 0.5687, 0.0559, 0.8441], ["H", "2a", 0.6559, 0.304, 0.4094], ["H", "2a", 0.67, 0.216, 0.9536], ["H", "2a", 0.7642, 0.4709, 0.4258], ["H", "2a", 0.7737, 0.2283, 0.3143], ["H", "2a", 0.8374, 0.1082, 0.9921], ["H", "2a", 0.9331, 0.3761, 0.4439], ["O", "2a", 0.4765, 0.3039, 0.4389], ["O", "2a", 0.5402, 0.2397, 0.0907], ["O", "2a", 0.7711, 0.2326, 0.6342]], "relaxed_in": "r²SCAN+rVV10", "before_relaxation": {"source": "a measured one from the Crystallography Open Database", "space_group": "Pc", "cell": {"a": 13.219, "b": 7.072, "c": 6.527, "beta": 97.23}, "sites": [["C", "2a", 0, 0.1674, 0], ["C", "2a", 0.0484, 0.3098, 0.6977], ["C", "2a", 0.0768, 0.2359, 0.8933], ["C", "2a", 0.1861, 0.2362, 0.9865], ["C", "2a", 0.2071, 0.2912, 0.1982], ["C", "2a", 0.26, 0.193, 0.8668], ["C", "2a", 0.298, 0.3143, 0.3232], ["C", "2a", 0.368, 0.1967, 0.9078], ["C", "2a", 0.4014, 0.2848, 0.2895], ["C", "2a", 0.4319, 0.2364, 0.0847], ["C", "2a", 0.5794, 0.1956, 0.9119], ["C", "2a", 0.7377, 0.3158, 0.4464], ["C", "2a", 0.8725, 0.2427, 0.716], ["C", "2a", 0.8998, 0.1683, 0.913], ["C", "2a", 0.947, 0.3148, 0.6061], ["H", "2a", 0.012, 0.1137, 0.134], ["H", "2a", 0.103, 0.3558, 0.6158], ["H", "2a", 0.1429, 0.3218, 0.2584], ["H", "2a", 0.2386, 0.1397, 0.737], ["H", "2a", 0.3016, 0.3585, 0.4718], ["H", "2a", 0.4111, 0.1598, 0.7886], ["H", "2a", 0.552, 0.2966, 0.7937], ["H", "2a", 0.5595, 0.0543, 0.858], ["H", "2a", 0.6562, 0.2997, 0.411], ["H", "2a", 0.6612, 0.2072, 0.9459], ["H", "2a", 0.7571, 0.4642, 0.4478], ["H", "2a", 0.7751, 0.2441, 0.3305], ["H", "2a", 0.8472, 0.0858, 0.9751], ["H", "2a", 0.9167, 0.3994, 0.4719], ["O", "2a", 0.469, 0.3057, 0.4372], ["O", "2a", 0.5334, 0.2333, 0.095], ["O", "2a", 0.7703, 0.2364, 0.6425]]}}, "measured": ["Measured at an unlisted temperature: a = 13.219 Å, b = 7.072 Å, c = 6.527 Å and β = 97.23° (Gulbis et al., Acta Crystallographica C, 1992; COD 2001058). The relaxed volume is 7.5% smaller. In the measured cell, the relaxed fractional coordinates put every atom but H within 0.10 Å of its measured place, and every H within 0.30 Å. A measured place of H is often rough, above all where it was found with X-rays, which hardly see H and put it too near the atom that it is bonded to."], "notes_on_the_results": {"notes": ["DFT reaches this structure both by itself and after a learned potential has taken the relaxation's first steps. No distortion of lower symmetry was looked for, except any that an order of spins or orbitals brings, so the crystal may be unstable against one.", "Its volume ends 7% smaller than in the measured structure from which it began. The calculation leaves out thermal and zero-point expansion.", "The strongest bonds, judged by their lengths, form separate C₁₅H₁₄O₃ groups, and the shortest contact between those is H–H at 2.16 Å. Between atoms other than H it is C–O at 3.14 Å.", "No moments survive from a start with parallel spins.", "The band gap is indirect, from the zone-boundary point k = (0.5, 0, 0) to the zone-boundary point k = (0.5, 0.5, −0.5). The least direct gap lies at the zone-boundary point k = (0.5, 0, 0). Here k is in the reciprocal axes of the conventional cell."]}, "run_times": {"relaxation_and_ground_state": ["The learned potential PET-MAD, first guess at the structure, which DFT may not use (64 atoms): 26 s on 4 vCPUs (Intel Xeon).", "r²SCAN+rVV10 single point, 2 runs (64 atoms, 18 k-points, spin-polarised): 10 s each on 16 vCPUs (AMD EPYC).", "r²SCAN+rVV10 relaxation, 5 runs (64 atoms): from 14 s (12 k-points, 11 steps) to 52 s (72 k-points, 2 steps) on 16 vCPUs, summing to 2.0 min.", "r²SCAN+rVV10 single point with band energies, 2 runs (64 atoms, 18 k-points): 16 s (bands at 21 k-points) and 58 s (bands at 57 k-points) on 16 vCPUs.", "Together these used 59 vCPU-minutes."]}}